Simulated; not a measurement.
{"formula": "Sc12Ni6In", "space_group": "Im-3", "property": "magnetic moments under pressure", "method": {"name": "r²SCAN, from cells of slightly less and more volume with the shape and atoms relaxed, at 0 K", "program": "dft", "known_error": "In our tests of r²SCAN on three strongly magnetic metals, the net moment's fall with pressure was within 12% of the measured one in two of them, but three times too small in YFe₂, and in 29 crystals whose d ln m/d ln V was 1 or more, another meta-GGA found no magnetic order in half, and typically differed by a factor of two in the rest."}, "caution": "The crystal's structure or ground state is in some doubt; see the notes after the results.", "values": {"log_moment_slope_with_log_volume": 0.46, "hydrostatic_bulk_modulus_GPa": 80.6}, "structure": {"cell": {"a": 9.019}, "sites": [["Sc", "24g", 0, 0.1896, 0.298], ["Ni", "12e", 0.1286, 0, 0.5], ["In", "2a", 0, 0, 0]], "relaxed_in": "r²SCAN", "starting_structure": "a calculated one from the Alexandria database"}, "ground_state": {"method": "r²SCAN", "program": "dft", "energy_above_hull_meV_per_atom": 13, "magnetic_order": "ferromagnetic", "kind_of_order_is_decided_in_this_method": false}, "notes_on_the_results": {"notes": ["With 2% less and more volume (steps of 0.02 in ln V), and the shape and atoms relaxed, in the same magnetic order, the pressure changes by +1.68 and −1.55 GPa, which is a bulk modulus of 80.6 GPa.", "The integral of the spin density's size, which is 0.13 μB per atom, changes by −0.98% when squeezed and by +0.86% when stretched, so d ln m/d ln V is 0.46. The net moment changes by −0.034 and +0.031 μB per formula unit.", "The remaining notes are on the crystal's structure and ground state.", "The magnetic order is undecided, since the lowest states are too close to rank with confidence. DFT often gives a metal weak moments that the real one lacks, so this one's may not be real."]}, "run_times": {"this_property": ["r²SCAN relaxation in a fixed cell, 3 runs (19 atoms, 256 k-points, spin-polarised): from 33 s (2 steps) to 59 s (5 steps) on 16 vCPUs (AMD EPYC), summing to 2.4 min."]}}